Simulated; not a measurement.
{"formula": "K6Na14MgTl18", "space_group": "Pm-3", "property": "band gap under pressure", "method": {"name": "r²SCAN, from cells of slightly less and more volume with the shape and atoms relaxed, at 0 K", "program": "dft", "known_error": "In our tests of r²SCAN on nine mostly stiff crystals without moments, the gap's dE/d ln V was on average 1.0 eV from the measured one and its dE/dP 7 meV per GPa, though a soft crystal's error per GPa can be many times that."}, "notes": ["The remaining notes are on the crystal's structure and ground state.", "With spin–orbit coupling a gap in r²SCAN is usually too narrow, so it needn't be nearer the real one than the gap without."], "caution": "Some of these results are doubtful; see the notes after them.", "values": {"gap_slope_with_pressure_meV_per_GPa": 0.5, "gap_slope_with_log_volume_eV": -0.01, "least_direct_gap_slope_with_log_volume_eV": null, "hydrostatic_bulk_modulus_GPa": 18.9}, "structure": {"cell": {"a": 10.607}, "sites": [["K", "6f", 0.1878, 0, 0.5], ["Na", "6g", 0.3316, 0.5, 0], ["Na", "8i", 0.2812, 0.2812, 0.2812], ["Mg", "1a", 0, 0, 0], ["Tl", "6h", 0.2796, 0.5, 0.5], ["Tl", "12j", 0, 0.1547, 0.2535]], "relaxed_in": "r²SCAN", "starting_structure": "a calculated one from the Materials Project"}, "ground_state": {"method": "r²SCAN", "program": "dft", "energy_above_hull_meV_per_atom": 0, "band_gap_eV": 0.23, "band_gap_with_spin_orbit_eV": 0.0, "magnetic_order": "none"}, "notes_on_the_results": {"notes": ["With 1% less and more volume (steps of 0.01 in ln V), and the shape and atoms relaxed, the pressure changes by +0.19 and −0.18 GPa, which is a bulk modulus of 18.9 GPa.", "The r²SCAN gap changes by 0 meV when squeezed and by 0 meV when stretched, so dE/d ln V is −0.01 eV and dE/dP is 0.5 meV per GPa.", "The least direct gap changes by +4 meV when squeezed and by −10 meV when stretched. Those make no single slope. The squeezed side alone gives a dE/d ln V of −0.41 eV and the stretched side −0.98, and neither counts as a result.", "A slope of under 1 eV in the volume is within the method's error, so even its sign is unsure.", "Spin–orbit coupling closes the gap in r²SCAN, so these values, which leave it out, may be far off.", "The remaining notes are on the crystal's structure and ground state.", "In r²SCAN, a gap as narrow as this crystal's is often half the real one, or less.", "Spin–orbit coupling takes the ground state's density of states at the Fermi level from 0.00 to 0.03 per eV per atom."]}, "run_times": {"this_property": ["r²SCAN relaxation in a fixed cell, 3 runs (39 atoms, 32 k-points, 3 steps): 15 to 33 s each on 16 vCPUs, summing to 74 s.", "r²SCAN single point with band energies, 3 runs (39 atoms, 3×3×3 k-mesh, bands at 33 k-points): 25 to 43 s each on 16 vCPUs, summing to 95 s.", "Together these used 45 vCPU-minutes."]}}